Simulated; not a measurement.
{"molecule": "HfBr3", "what": "The cross section and rate for the ionisation of hafnium tribromide by electrons, with its polarisability, in the gas", "formula": "Br3Hf", "about": "Each species is calculated as one molecule in vacuum, in its lowest form found. Molecules are chosen to fill series, and some have never been made.", "series": ["The ions of MBr3, in the gas", "The ions of HfBr2X, in the gas", "The ions of HfX3, in the gas", "The ions of HfCp₃₋ₙBrₙ, in the gas", "The ions of HfCl₃₋ₙBrₙ, in the gas", "The ions of HfBrₙ, in the gas", "The ions of HfBr₃₋ₙ(NMe2)ₙ, in the gas"], "method": {"structure": "The lowest form found of the neutral, a doublet, from starts that the learned potential OrbMol-v2 proposed. It was relaxed in ωB97X-D3(BJ), in PySCF.", "cross_section": "The binary-encounter-Bethe (BEB) model of Kim and Rudd (Phys. Rev. A 50, 3954), a formula with no fitted constant, on the binding and kinetic energies of Hartree–Fock orbitals from PySCF 2.15.1. Those are in def2-TZVP. The level with the largest share (100%) of the orbital that ωB97X-D3(BJ)'s ion lacks is moved to ωB97M-V's vertical ionisation energy, as is any that lies above that, and the others keep Hartree–Fock's energies, which are often too deep. The rates depend strongly on those levels, so they're rougher than the peak. It's the total over all the ions that a collision gives, but leaves out excitation followed by autoionisation. Orbitals of like energies are listed together. Atoms beyond Ne have that basis uncontracted, and SBKJC core potentials, after Huo and Kim (Chem. Phys. Lett. 319, 576). Ionisation from those cores is left out.", "on_G₀W₀'s_levels": "The same sum, on ωB97X-D3(BJ)'s orbitals in that basis, with their binding energies from PySCF's G₀W₀ (density-fitted, by analytic continuation), and with no level moved. Each estimates a band of the photoelectron spectrum, without spin–orbit coupling, though beyond about 20 eV a real band often breaks up into satellites. Levels that DFT puts deeper than 40 eV only keep DFT's energies, and are marked so. A level's make-up is Löwdin's, in the free atoms' orbitals. Each spin has levels of its own, which only roughly stand for the ion's multiplets.", "dipole_and_polarisability": "ωB97M-V without its VV10 term, in PySCF, with all electrons in x2c-TZVPPall and diffuse functions. The polarisability is the electronic part alone, from the dipole in small static fields."}, "checks_against_measurements": ["On 1 measured peak cross section of a transition metal's compound, BEB on Hartree–Fock's levels is off by 0.30 Å² (2.0%), but that is too few to judge. BEB on G₀W₀'s levels is off by 9.7%.", "The rates, and the cross sections away from the peak, aren't checked.", "On 23 measured first photoelectron bands of transition metals' compounds (mostly closed shells), G₀W₀ is off by a mean of 0.25 eV (2.6%) and at most 0.7 eV, which passes the limit of 5% that was set beforehand. Their deeper levels aren't checked.", "On 16 measured polarisabilities (of hydrides, halides, three metallocenes and OsO4), ωB97M-V is off by a mean of 0.31 Å³ (3.6%), which passes the limit of 6% that was set beforehand, as do its trends. It had no case like this one, so this counts as unchecked."], "vertical_ionisation_energy_eV": {"ωB97M-V": 7.84, "PBE0-D3(BJ)": 7.8, "r²SCAN-D4": 7.85, "B2GP-PLYP-D3(BJ)": 7.73, "CCSD(T)": 7.77}, "Hartree–Fock_orbitals_[binding_eV,kinetic_eV,electrons]": [[9.2, 27.9, 1, "moved to the ionisation energy"], [11.6, 18.2, 2], [12.1, 17.3, 10], [13.1, 20.8, 4], [14.0, 18.8, 2], [28.1, 14.1, 6], [45.3, 44.6, 1], [46.7, 43.0, 5], [83.2, 33.1, 2]], "BEB_cross_section_Å²": {"8 eV": 0.0199, "10 eV": 0.284, "12 eV": 0.575, "15 eV": 3.24, "20 eV": 7.49, "30 eV": 12.2, "50 eV": 15.3, "70 eV": 15.5, "100 eV": 14.5, "200 eV": 11.0, "500 eV": 6.19, "1000 eV": 3.69}, "its_peak": {"eV": 62, "Å²": 15.6}, "BEB_rate_coefficient_for_Maxwellian_electrons_m³_per_s": {"kT = 2 eV": {"value": 5.6e-16, "with_the_methods'_highest_and_lowest_ionisation_energies": [5.6e-16, 5.8e-16]}, "kT = 3 eV": {"value": 4.3e-15, "with_the_methods'_highest_and_lowest_ionisation_energies": [4.3e-15, 4.3e-15]}, "kT = 5 eV": {"value": 2.6e-14, "with_the_methods'_highest_and_lowest_ionisation_energies": [2.6e-14, 2.6e-14]}, "kT = 10 eV": {"value": 1.3e-13, "with_the_methods'_highest_and_lowest_ionisation_energies": [1.3e-13, 1.3e-13]}}, "on_G₀W₀'s_levels": {"G₀W₀_levels_[binding_eV,kinetic_eV,electrons,make-up]": [[7.9, 27.3, 1, "70% Hf 5d, 26% Hf 6s"], [11.0, 18.4, 2, "100% Br 4p"], [11.5, 17.7, 10, "93% Br 4p"], [12.3, 21.1, 4, "79% Br 4p"], [13.2, 18.9, 2, "80% Br 4p"], [23.9, 14.3, 6, "90% Br 4s"], [42.2, 43.4, 3, "99% Hf 5p", "DFT's"], [42.7, 43.2, 3, "99% Hf 5p", "DFT's"], [74.8, 33.6, 2, "99% Hf 5s", "DFT's"]], "BEB_cross_section_Å²": {"8 eV": 0.0169, "10 eV": 0.282, "12 eV": 0.931, "15 eV": 4.19, "20 eV": 8.72, "30 eV": 13.8, "50 eV": 17.0, "70 eV": 17.1, "100 eV": 15.9, "200 eV": 11.9, "500 eV": 6.68, "1000 eV": 3.98}, "its_peak": {"eV": 60, "Å²": 17.2}, "BEB_rate_coefficient_for_Maxwellian_electrons_m³_per_s": {"kT = 2 eV": 7e-16, "kT = 3 eV": 5.2e-15, "kT = 5 eV": 3.1e-14, "kT = 10 eV": 1.4e-13}, "agreement": "Its first level, at 7.86 eV, is within 1% of ωB97M-V's vertical ionisation energy without its spin–orbit shift. Its peak is 11% above that on Hartree–Fock's levels, and its rate at kT = 3 eV is 23% above theirs."}, "in_ωB97M-V": {"dipole_moment_D": 0.0, "mean_polarisability_Å³": 15.9}, "atoms_in_ωB97X-D3(BJ)_Å": "Hf 0.000 0.000 0.000; Br 1.184 -1.446 -1.610; Br 0.040 2.450 -0.283; Br -1.221 -1.004 1.893", "run_times": ["ωB97X-D3(BJ) relaxations of a neutral species, with its vibrations, and its single points in four functionals and with spin–orbit coupling, and its ions at that structure, its Hartree–Fock orbitals and its dipole in small fields, in PySCF (4 atoms): 739 s on 8 vCPUs (AMD EPYC).", "ωB97X-D3(BJ) single points of a neutral and its cation, with the neutral's Hartree–Fock orbitals and G0W0 levels, in PySCF (4 atoms): 99 s on 4 vCPUs (AMD EPYC)."]}